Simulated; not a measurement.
{"reaction": "[SbF₃(OH)]⁻ + HF ⇌ [SbF₄(H₂O)]⁻", "what": "Exchange of hydroxide, oxide or water for HF, to give Sb(III) with 4 × fluoride, at a net charge of −1", "ligand": {"name": "fluoride", "as_a_neutral_molecule": "HF", "SMILES_without_its_movable_protons,_and_with_its_donors_numbered": "[F-:1]"}, "about": "An equilibrium in water at 25 °C and infinite dilution, of the sort that decides what wet etches, cleans and polishes dissolve and keep in solution. A complex here has one central atom, and is given in its lowest form found, with whatever number of bound waters that has. Ions and ligands are crossed to fill series, so many of these species would really precipitate, polymerise or react further, or form too slowly to be seen, and none of that is considered.", "series": ["Exchange of hydroxide, oxide or water for HF, to give M(III) with 4 × fluoride, at a net charge of −1", "Exchange of hydroxide, oxide or water for L, with a charge of 0, to give Sb(III) with 4 × L, at a net charge of −1", "Exchange of hydroxide, oxide or water for HF, to give Sb(III) with n × fluoride, at a net charge of −1", "Exchange of hydroxide, oxide or water for HF, to give Sb(III) with 4 × fluoride, at a net charge of q"], "method": {"solvent": "There are two models of the water, both inside a continuum. The fuller one gives each solute 12 explicit outer waters, beyond any that are bound to its centre. The other has no outer waters. The continuum has no hydrogen bonds, and hydrates small or highly charged ions too weakly, so without outer waters a reaction that neutralises charge is often too favourable by many powers of ten.", "structures": "The learned potential OrbMol-v2, with a cheap continuum and corrections from DFT, searched the number of bound waters, the donors, the protons' places, the shape and the conformation. The lowest forms were then relaxed in B3LYP-D4 by PySCF, in C-PCM water with SMD's radii, with def2-SVP on H to F, def2-TZVP on heavier atoms (less the main groups' f functions), and diffuse functions on N, chalcogens and halogens. They were ranked by their free energy in ωB97M-V, the main method, less 8 kJ/mol for each bound water, which is our estimate of its gain from outer waters. The lowest was given outer waters, as were any close second and any likely form with one or two more bound waters, which may last only among outer ones. The lowest of those was then taken, by that method and the potential's vibrations, or by DFT's own where those were in doubt. It's used in every method. The model with no outer waters uses the form from which that cluster was begun, which needn't be its own lowest. Except under its clusters, a species is described below as it is with no outer waters.", "outer_waters": "The learned potential searched about 250 arrangements of the outer waters on that form, and B3LYP-D4 relaxed the whole of the likeliest cluster in which the solute keeps its protons and ligands. Its vibrations are from one-sided differences of DFT's forces, less the potential's estimate of their anharmonic error. A solute X has the chemical potential of X(H₂O)₁₂, less that of (H₂O)₁₂ at a twelfth of the liquid's concentration. One minimum so stands for the liquid's many arrangements. Bound waters may come off as it relaxes, which leaves more than 12 outer ones, and those further ones are subtracted at water's own chemical potential. The solute's conformation isn't searched again among the waters, so it may keep an inner hydrogen bond that they would really open. A free ligand, or an ion with only water's ligands, usually has the mean of two or three independent searches. Any CCSD(T) value with outer waters is ωB97M-V's, plus what CCSD(T) changes in the reaction without them, in which each proton is for this counted as H₃O⁺ less H₂O. There is none if a species has another form among the waters.", "free_energies": "All methods share the terms for nuclear motion: a rigid rotor with B3LYP-D4's unscaled harmonic vibrations, from differences of its forces, with Grimme's free-rotor entropy for modes under about 100 cm⁻¹. Small imaginary wavenumbers, which waters' nearly free turns often give, count as real. The terms include the spin's multiplicity and the symmetry number, which for a complex and its clusters is that of its donors on the nearest ideal polyhedron, halved if it's chiral and its ligand isn't. A linear complex has the whole molecule's, if that is larger. Other forms, conformers and orbital degeneracy aren't counted. Solutes are at 1 mol/L, and water is the pure liquid.", "energies": "Final energies are single points by PySCF, in the def2-TZVPD basis with density fitting, in SMD's continuum of water at 25 °C, with SMD18's radii for Br and I and at least 2 Å for each metal. Elements past Kr have def2's scalar-relativistic core potentials, and there is no other relativity, no spin–orbit coupling and no counterpoise correction. The second continuum is C-PCM, with 1.2 times the van der Waals radii (1.32 Å for H, and at least 2.4 Å for metals) and no surface tensions. The values in a vacuum are on the same structures. There most ions with two or more negative charges don't bind their last electrons, which only the basis holds in. CCSD(T) is a composite estimate of its basis limit in a vacuum, with ωB97M-V's solvation energy added: Hartree–Fock in quadruple zeta, MP2's correlation extrapolated from triple and quadruple zeta (both by PySCF), and Psi4's DLPNO-CCSD(T) less its local MP2 in triple zeta, with its normal cut-offs, but for a tight one on pairs and looser ones on triples. The bases are jun-cc-pV(n+d)Z for H, B to F and Al to Cl, cc-pwCVnZ for the d block, and aug-cc-pwCVnZ less its highest diffuse shell for the heavier p block, with core potentials from Cu on. The d block's outer cores and the heavier p block's d shells are correlated, and other cores are frozen. On 14 small reactions of ours, the local approximation was 0.014 eV (0.6% of their mean size) from canonical CCSD(T) on average, and at most 0.04 eV (3%), and bound every complex a little too weakly.", "water": "With outer waters, a water molecule's chemical potential is the step from (H₂O)₁₂ to (H₂O)₁₃, by the means of about 16 searches of each. Without them, it's that of one molecule in the continuum, at 55.34 mol/L.", "properties": "Charges, spins and Wiberg's bond orders are of ωB97M-V's orbitals in SMD, in intrinsic atomic orbitals that are built on the free atoms' Hartree–Fock orbitals. The frontier levels are that calculation's too, where the lowest empty one is often a diffuse state, and the dipole is about the centre of mass.", "tests": "Of 464 species that were searched again with twice the starts, 13 came out over 14 kJ/mol lower with outer waters, which is 2.5 powers of ten in a constant, and 13 as much higher. The largest fall was 25 kJ/mol. Of 925 searches of outer waters on ions that had several, 1 ended over 25 kJ/mol above their middle one, or the lower of two. Such a stray is left out, but wouldn't be noticed in a complex with a ligand, which nearly always has only one. In 189 reactions with no outer waters, ωB97M-V/def2-QZVPPD was 2.9 kJ/mol from the main method on average (4.2% of their free energies' mean size). In 189 reactions with no outer waters, ωB97M-V by Psi4 was 0.9 kJ/mol from the main method on average (1.3% of their free energies' mean size).", "runs": "The runs below include those on rival forms, whose warnings needn't apply to the forms that are used."}, "results": [{"model": "with 12 outer waters", "equation": "[SbF₃(OH)]⁻ + HF ⇌ [SbF₄(H₂O)]⁻", "known_error": "We found too few measured constants of this sort to check it. As a rough guide, this is the check of our binding constants. Against 553 binding constants that were measured, or follow from measured constants, ωB97M-V's values with 12 outer waters were 2.5 powers of ten off on average (50% of their mean size), with a mean error of +1.8.", "scatter": "Independent searches of one solute's outer waters scatter by about 6 kJ/mol, which here is a standard deviation of about 1.5 in the value.", "log₁₀ K of exchange": {"ωB97M-V": 6.5, "PBE0-D3(BJ)": 4.5, "r²SCAN-D4": 5.7, "CCSD(T)": 5.2}, "agreement": "The 4 methods agree in sign, and span 2.0, or 31% of ωB97M-V's value. They share the structures and the model of the water, whose errors aren't in that spread."}, {"model": "with no outer waters", "equation": "[SbF₃(OH)]⁻ + HF ⇌ [SbF₄(H₂O)]⁻", "known_error": "We found too few measured constants of this sort to check it. As a rough guide, this is the check of our binding constants. Against 553 binding constants that were measured, or follow from measured constants, ωB97M-V's values with no outer waters were 9.3 powers of ten off on average (185% of their mean size), with a mean error of +9.3.", "log₁₀ K of exchange": {"ωB97M-V": 3.4, "PBE0-D3(BJ)": 3.1, "r²SCAN-D4": 3.9, "LC-ωPBE-D3(BJ)": 3.1, "CCSD(T)": 2.1}, "agreement": "The 5 methods agree in sign, and span 1.8, or 53% of ωB97M-V's value. They share the structures and the model of the water, whose errors aren't in that spread.", "in_another_continuum": {"ωB97M-V in C-PCM": 4.0}}], "free_energy's_parts_kJ_per_mol": {"ωB97M-V energy in a vacuum": -31.7, "ωB97M-V SMD solvation": -18.9, "B3LYP-D4 nuclear motion, with spin and symmetry": 31.5, "total with no outer waters": -19.1, "ωB97M-V change to the model with outer waters": -17.8, "total with 12 outer waters": -36.9}, "species": [{"species": "[SbF₃(OH)]⁻", "spin": "singlet", "coordination_number": 4, "shape": "seesaw", "opposite_each_other": ["F and F"], "bonds_to_the_centre": [{"donor": "F", "B3LYP-D4_lengths_Å": [2.011, 2.103, 2.126], "ωB97M-V_bond_orders": [0.51, 0.41, 0.4]}, {"donor": "OH", "B3LYP-D4_lengths_Å": [2.015], "ωB97M-V_bond_orders": [0.7]}], "ωB97M-V_charges_e": {"Sb": 1.71, "F, on average": -0.72, "OH": -0.55}, "most_positive_proton": {"on": "O", "ωB97M-V_charge_e": 0.389, "B3LYP-D4_bond_length_Å": 0.972}, "ωB97M-V_levels_eV": {"highest filled": -9.734, "lowest empty": 1.096}, "ωB97M-V_dipole_D": 5.6, "ωB97M-V_SMD_solvation_energy_kJ_per_mol": -265.4, "CCSD_T1_diagnostic": 0.0165, "B3LYP-D4_zero_point_energy_kJ_per_mol": 45.5, "symmetry_number": 1, "searched": {"relaxations by the learned potential": 352, "constitutions ranked by DFT": 8, "forms that DFT began to relax": 9}, "forms_compared_with_outer_waters": {"about": "Each is from its own search, and as DFT left it. Their free energies are by ωB97M-V and the learned potential's vibrations, and are unsure by about 10 kJ/mol. ", "forms": [{"form": "[SbF₃(OH)]⁻", "spin": "singlet", "shape": "seesaw", "donors": {"F": 3, "OH": 1}, "free_energy_kJ_per_mol": 0}, {"form": "[SbF₃(OH)(H₂O)]⁻", "spin": "singlet", "shape": "square pyramidal", "donors": {"F": 3, "OH": 1, "H₂O": 1}, "free_energy_kJ_per_mol": 6}]}, "its_clusters_with_outer_waters": [{"hydrogen_bonds_given_to_the_outer_waters": 1, "hydrogen_bonds_taken_from_them": 5, "ωB97M-V_charge_on_them_e": -0.26, "B3LYP-D4_bonds_to_the_centre_Å": {"F": [2.02, 2.11, 2.144], "OH": [2.005]}, "ωB97M-V_chemical_potential_less_that_with_no_outer_waters_kJ_per_mol": 6.7}]}, {"species": "HF", "spin": "singlet", "most_positive_proton": {"on": "F", "ωB97M-V_charge_e": 0.511, "B3LYP-D4_bond_length_Å": 0.936}, "ωB97M-V_most_negative_donor's_charge_e": -0.51, "ωB97M-V_levels_eV": {"highest filled": -14.327, "lowest empty": 2.126}, "ωB97M-V_dipole_D": 2.17, "ωB97M-V_SMD_solvation_energy_kJ_per_mol": -17.9, "CCSD_T1_diagnostic": 0.01, "B3LYP-D4_zero_point_energy_kJ_per_mol": 23.4, "symmetry_number": 1, "searched": {"relaxations by the learned potential": 88, "constitutions ranked by DFT": 1, "forms that DFT began to relax": 1}, "its_clusters_with_outer_waters": [{"hydrogen_bonds_given_to_the_outer_waters": 1, "hydrogen_bonds_taken_from_them": 2, "ωB97M-V_charge_on_them_e": 0.17, "ωB97M-V_chemical_potential_less_that_with_no_outer_waters_kJ_per_mol": -12.1}, {"hydrogen_bonds_given_to_the_outer_waters": 1, "hydrogen_bonds_taken_from_them": 1, "ωB97M-V_charge_on_them_e": 0.16, "ωB97M-V_chemical_potential_less_that_with_no_outer_waters_kJ_per_mol": -9.1}, {"hydrogen_bonds_given_to_the_outer_waters": 1, "hydrogen_bonds_taken_from_them": 2, "ωB97M-V_charge_on_them_e": 0.17, "ωB97M-V_chemical_potential_less_that_with_no_outer_waters_kJ_per_mol": -8.6}]}, {"species": "[SbF₄(H₂O)]⁻", "spin": "singlet", "coordination_number": 5, "shape": "distorted square pyramidal", "opposite_each_other": ["F and F", "F and H₂O"], "bonds_to_the_centre": [{"donor": "F", "B3LYP-D4_lengths_Å": [1.998, 2.022, 2.117, 2.118], "ωB97M-V_bond_orders": [0.53, 0.5, 0.41, 0.41]}, {"donor": "H₂O", "B3LYP-D4_lengths_Å": [2.751], "ωB97M-V_bond_orders": [0.12]}], "ωB97M-V_charges_e": {"Sb": 1.75, "F, on average": -0.71, "H₂O": 0.07}, "most_positive_proton": {"on": "O", "ωB97M-V_charge_e": 0.419, "B3LYP-D4_bond_length_Å": 0.971}, "ωB97M-V_levels_eV": {"highest filled": -9.657, "lowest empty": 1.053}, "ωB97M-V_dipole_D": 9.25, "ωB97M-V_SMD_solvation_energy_kJ_per_mol": -302.2, "CCSD_T1_diagnostic": 0.0157, "B3LYP-D4_zero_point_energy_kJ_per_mol": 76.2, "symmetry_number": 1, "searched": {"relaxations by the learned potential": 352, "constitutions ranked by DFT": 5, "forms that DFT began to relax": 10}, "other_forms": [{"form": "[SbF₄]⁻", "spin": "singlet", "shape": "seesaw", "donors": {"F": 4}, "free_energy_above_it_with_no_outer_waters_kJ_per_mol": {"ωB97M-V": -15.9, "PBE0-D3(BJ)": -16.1, "r²SCAN-D4": -13.9, "LC-ωPBE-D3(BJ)": -18.8}}], "B3LYP-D4_harmonic_wavenumbers_cm⁻¹": "41 62 88 103 141 151 205 215 249 292 332 352 381 455 502 1570 3758 3838", "B3LYP-D4_atoms_Å": "Sb 0.000 0.000 0.000; F -0.530 -1.871 -0.554; F -0.602 0.637 -1.796; F -2.051 0.260 0.456; F 1.792 -0.377 -1.064; O 0.406 2.721 -0.019; H 1.161 2.926 0.556; H 0.688 3.003 -0.904", "its_clusters_with_outer_waters": [{"hydrogen_bonds_given_to_the_outer_waters": 2, "hydrogen_bonds_taken_from_them": 8, "ωB97M-V_charge_on_them_e": -0.27, "B3LYP-D4_bonds_to_the_centre_Å": {"F": [1.99, 2.055, 2.132, 2.201], "H₂O": [2.489]}, "ωB97M-V_chemical_potential_less_that_with_no_outer_waters_kJ_per_mol": -21.0}], "the_first_cluster's_B3LYP-D4_atoms_Å": "Sb 0.000 0.000 0.000; F -0.710 -1.541 1.159; F -0.318 -1.224 -1.536; F -2.119 0.408 -0.432; F 1.836 -1.084 -0.006; O 0.808 1.297 -1.965; H 1.604 1.826 -1.688; H 1.076 0.776 -2.767; O -0.603 -4.721 -1.400; H -1.288 -4.246 -0.862; H -0.901 -4.620 -2.316; O -1.663 -2.192 -3.660; H -1.180 -1.943 -2.847; H -1.644 -1.355 -4.184; O 1.859 -3.431 -1.517; H 1.819 -2.607 -0.989; H 0.990 -3.875 -1.372; O 4.150 0.255 -0.231; H 4.687 -0.175 -0.913; H 3.334 -0.293 -0.164; O -1.820 1.982 -2.682; H -0.856 1.974 -2.497; H -2.167 1.456 -1.933; O 2.997 2.587 -1.069; H 3.510 1.787 -0.788; H 3.536 3.009 -1.755; O -3.643 -1.557 -1.638; H -3.147 -1.797 -2.447; H -3.127 -0.817 -1.253; O 1.244 -2.730 -4.123; H 0.267 -2.761 -4.115; H 1.506 -2.980 -3.201; O -1.357 0.286 -4.877; H -0.379 0.244 -4.788; H -1.628 0.884 -4.142; O 1.371 -0.037 -4.261; H 1.420 -1.031 -4.222; H 2.123 0.252 -4.799; O -3.735 0.347 1.752; H -4.406 1.036 1.634; H -3.173 0.407 0.950; O -2.438 -3.376 0.125; H -2.946 -2.805 -0.498; H -1.837 -2.743 0.573"}], "run_times": ["a search by a learned potential (OrbMol-v2, with a cheap continuum), with single points by B3LYP-D4 in C-PCM water in PySCF, 4 runs (2 to 9 atoms): 18 to 67 s each on 8 vCPUs (AMD EPYC).", "relaxation of the likeliest forms by B3LYP-D4 in C-PCM water, in PySCF, 6 runs (2 to 9 atoms): 16 to 220 s each on 4 vCPUs (AMD EPYC).", "a search by a learned potential (OrbMol-v2, with a cheap continuum), with single points and forces by B3LYP-D4 in C-PCM water in PySCF, 2 runs (8 to 9 atoms): 87 to 92 s each on 8 vCPUs (AMD EPYC).", "vibrations by B3LYP-D4 in C-PCM water, in PySCF, 5 runs (2 to 8 atoms): 5 to 100 s each on 4 vCPUs (AMD EPYC, Intel Xeon).", "def2-TZVPD single points in PySCF, in four functionals in SMD water, and in ωB97M-V also in C-PCM and a vacuum, 6 runs (2 to 8 atoms): 9 to 127 s each on 4 vCPUs (AMD EPYC).", "a search for forms with more bound waters by a learned potential (OrbMol-v2, with a cheap continuum), with single points by B3LYP-D4 in C-PCM water in PySCF (9 atoms): 21 s on 8 vCPUs (Intel Xeon).", "a search of outer waters by a learned potential (OrbMol-v2, with a cheap continuum), 7 runs (38 to 45 atoms): 374 to 795 s each on 32 vCPUs (AMD EPYC, Intel Xeon).", "relaxation with outer waters by B3LYP-D4 in C-PCM water, in PySCF, 7 runs (38 to 45 atoms): 313 to 636 s each on 16 vCPUs (AMD EPYC, Intel Xeon).", "def2-TZVPD single points in PySCF, in three functionals in SMD water, 4 runs (41 to 45 atoms): 504 to 1,193 s each on 16 vCPUs (AMD EPYC, Intel Xeon).", "vibrations with outer waters by B3LYP-D4 in C-PCM water, in PySCF, 5 runs (38 to 44 atoms): 856 to 1,762 s each on 32 vCPUs (AMD EPYC).", "def2-TZVPD single points in PySCF, in three functionals in SMD water, 3 runs (38 atoms): 551 to 857 s each on 8 vCPUs (AMD EPYC, Intel Xeon)."]}